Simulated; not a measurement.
{"formula": "Sc4CoNi3", "space_group": "P4/mmm", "property": "relaxed structure and formation energy", "method": {"name": "r²SCAN", "program": "dft", "known_error": "On magnetic metals in our tests, it missed measured formation enthalpies by 0.08 eV per atom and volumes by 2% on average. Its competing phases and elements may have used any of our builds. Put on one zero, their energies agreed within 0.13 meV per atom in nine of ten, but about one magnetic run in fifty ended in another state."}, "notes": ["A learned potential took the relaxation's first steps, and DFT finished it. No distortion of lower symmetry was looked for, except any that an order of spins or orbitals brings, so the crystal may be unstable against one.", "The hull is built from a list of measured and predicted phases of these elements, in the same method. Most of those were relaxed by a learned potential and then loosely by DFT, which in a few left the potential's cell as it was.", "In our tests the cohesive energies of 22 transition metals missed by 0.4 eV per atom on average, and a compound carries its elements' errors in proportion.", "The states at the Fermi level are averaged over about 0.1 eV.", "A label such as Sc1 counts that element's sites, in the structure's order.", "The formation energy is relative to hcp Sc (ferromagnetic in r²SCAN, unlike the real metal; the moments lower that metal by about 40 meV per Sc atom), ferromagnetic fcc Co (lower in r²SCAN than its usual form) and ferromagnetic fcc Ni.", "Our list of phases has no other structure of this formula, so none was compared.", "r²SCAN puts the magnetic metals Cr, Fe and Co too low in energy beside many of their compounds, so one that has been made can seem unstable, most of all where that element is among its competing phases. In our tests, the formation energies of CoSb, Co₂P, Zr₂Co, HfCo₂, FeGe, FeSi and Cr₃Si lay about 0.1 to 0.2 eV per atom above measured ones, but those of Pt's alloys with Cr or Fe (CrPt₃, FePt, FePt₃ and Fe₃Pt) lay about as far below.", "r²SCAN can give a metal moments that are too large, or that the real one lacks, and can choose the wrong order."], "values": {"formation_energy_eV_per_atom": -0.429, "energy_above_hull_meV_per_atom": 4, "cohesive_energy_eV_per_atom": 4.78, "band_gap_eV": 0.0, "states_at_fermi_level_per_eV_per_atom": 0.5, "unenhanced_sommerfeld_coefficient_mJ_per_K2_per_mol_of_atoms": 1.18, "density_g_per_cm3": 5.52, "volume_Å3_per_atom": 15.59, "magnetic_order": "antiferromagnetic", "kind_of_order_is_decided_in_this_method": true, "net_moment_μB_per_formula_unit": 0.0, "dimensions_of_bonding": 3, "is_polar": false, "nearest_neighbours_Å": {"Sc–Ni": 2.71, "Sc–Co": 2.72}, "neighbours": {"Sc1": "4 Co at 2.72 Å, 4 Ni at 2.76 Å and 6 Sc (1 at 3.10, 1 at 3.15 and 4 at 3.16 Å)", "Sc2": "8 Ni (4 at 2.71 and 4 at 2.72 Å) and 6 Sc (1 at 3.12, 1 at 3.15 and 4 at 3.16 Å)", "Co": "8 Sc at 2.72 Å, 4 Co at 3.16 Å and 2 Ni at 3.16 Å", "Ni1": "8 Sc at 2.72 Å and 6 Ni (2 at 3.09 and 4 at 3.16 Å)", "Ni2": "8 Sc (4 at 2.71 and 4 at 2.76 Å), 5 Ni (1 at 3.09 and 4 at 3.16 Å) and 1 Co at 3.16 Å"}, "lowest_mixture_of_other_formulas": [{"formula": "ScNi", "space_group": "Pm-3m", "share_of_atoms": 0.5, "formation_energy_eV_per_atom": -0.466, "structure_is_from": "the Materials Project"}, {"formula": "Sc2CoNi", "space_group": "P4/mmm", "share_of_atoms": 0.5, "formation_energy_eV_per_atom": -0.401, "structure_is_from": "Alexandria"}], "energy_above_that_mixture_meV_per_atom": 4}, "structure": {"cell": {"a": 3.158, "c": 12.511}, "sites": [["Sc", "2g", 0, 0, 0.1238], ["Sc", "2g", 0, 0, 0.3752], ["Co", "1c", 0.5, 0.5, 0], ["Ni", "1d", 0.5, 0.5, 0.5], ["Ni", "2h", 0.5, 0.5, 0.2529]], "relaxed_in": "r²SCAN", "before_relaxation": {"source": "a calculated one from the Alexandria database", "space_group": "P4/mmm", "cell": {"a": 3.15, "c": 12.7}, "sites": [["Sc", "2g", 0, 0, 0.1212], ["Sc", "2g", 0, 0, 0.3741], ["Co", "1c", 0.5, 0.5, 0], ["Ni", "1d", 0.5, 0.5, 0.5], ["Ni", "2h", 0.5, 0.5, 0.2484]]}}, "notes_on_the_results": {"notes": ["The relaxed crystal is itself among the listed phases, one from Alexandria."]}, "run_times": {"relaxation_and_ground_state": ["The learned potential PET-OMat, first guess at the structure, which DFT may not use (8 atoms): 9 s on 4 vCPUs (AMD EPYC).", "r²SCAN single point, 7 runs (8 atoms): from 9 s (72 k-points, spin-polarised) to 38 s (676 k-points, spin-polarised) on 4 vCPUs (AMD EPYC), summing to 2.3 min.", "r²SCAN single point, 8 runs (spin-polarised): from 10 s (16 atoms, 200 k-points, light settings) to 53 s (32 atoms, 108 k-points, light settings) on 16 vCPUs (AMD EPYC), summing to 3.3 min.", "r²SCAN relaxation, 5 runs (spin-polarised): from 18 s (8 atoms, 288 k-points, 8 steps) to 37 s (16 atoms, 338 k-points, 4 steps) on 16 vCPUs (AMD EPYC), summing to 2.1 min.", "r²SCAN single point with band energies (16 atoms, 338 k-points, bands at 120 k-points, spin-polarised): 44 s on 16 vCPUs (AMD EPYC).", "Together these used 1.8 vCPU-hours."]}}